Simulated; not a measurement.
{"formula": "InTe", "space_group": "R3m", "property": "point defect", "of": {"defect": "Te vacancy", "site": ["Te", "3a", 0, 0, 0.4894]}, "method": {"name": "r²SCAN+rVV10 supercell at one k-point, searched from several starting structures in PBEsol, corrected for its size, and set against HSE06's band edges", "program": "VASP 6.6.1, with our DFT code for the band edges and the permittivity, and pydefect 0.10.1 for the correction", "known_error": "Seven anion vacancies' levels were 0.6 eV from measured ones on average; formation energies were 0.5 eV off for Schottky and Frenkel pairs, nearly all in halides, and a like calculation of neutral oxygen vacancies was 0.8 eV off."}, "notes": ["Charges from +2 to −4 were calculated, in a supercell of 48 atoms whose images lie 12.6 Å apart. There, at one mean-value k-point, away from Γ, VASP relaxed 21 defect structures with PBEsol, and then, with r²SCAN+rVV10, the best at each charge that the defect held. A relaxation stops, often at its first step in the second functional, once it is predicted to gain under 4 meV more in the first or 8 meV in the second, and that gain is counted. One that runs out of steps may have up to 50 meV left. The size correction (after Kumagai and Oba) uses a static permittivity of 8.7 to 11.7 by axis. Of two sites it is on the one that is lowest at a charge of 0, by 0.03 eV in PBEsol. Its other charges were started only there, and on another site its levels may differ.", "The remaining notes are on the crystal's structure and ground state.", "Without spin–orbit coupling, a narrow gap in r²SCAN+rVV10 of a compound of Sb, Te, Hg or Tl can be too wide as well as too narrow."], "caution": "Some of these results are doubtful; see the notes after them.", "values": {"host_band_gap_eV": 1.02, "stable_charges": [0, -2], "further_charges_may_be_stable": true, "transition_levels": [{"charges": "0/-2", "above_valence_band_eV": 0.57, "below_conduction_band_eV": 0.44}], "formation_energy_with_fermi_level_at_valence_band_top_eV": {"0": 1.44, "-1": 2.06, "-2": 2.58, "-3": 4.07, "-4": 5.6}, "formation_energy_with_fermi_level_in_mid_gap_eV": 1.44, "growth_for_these_energies": {"favours_the_defect": "most", "chemical_potentials_from_elements_at_0_K_eV": {"Te": -0.87}, "in_equilibrium_with": ["solid In₄Te₃ from the Materials Project"]}, "opposite_growth": {"chemical_potentials_from_elements_at_0_K_eV": {"Te": -0.35}, "in_equilibrium_with": ["solid In₇Te₁₀ from the Materials Project"], "adds_to_formation_energy_eV": 0.52}, "capture_of_a_carrier": {"charge_before": -2, "captures": "hole", "zero_phonon_line_eV": 0.52, "relaxation_energy_eV": 0.21, "mean_phonon_energy_meV": 13, "huang_rhys_factor": 16.4, "classical_barrier_to_nonradiative_capture_eV": 0.11, "emission_peak_if_radiative_eV": 0.31, "emission_width_at_300_K_eV": 0.25}}, "structure": {"cell": {"a": 4.312, "c": 26.659}, "sites": [["In", "3a", 0, 0, 0], ["In", "3a", 0, 0, 0.1042], ["Te", "3a", 0, 0, 0.2816], ["Te", "3a", 0, 0, 0.4894]], "relaxed_in": "r²SCAN+rVV10", "starting_structure": "a calculated one from the Open Quantum Materials Database"}, "ground_state": {"method": "r²SCAN+rVV10", "program": "our DFT code", "energy_above_hull_meV_per_atom": 0, "magnetic_order": "none"}, "notes_on_the_results": {"notes": ["Aligned by the mean electrostatic potential, HSE06's valence-band top lies 0.15 eV below r²SCAN+rVV10's, and its conduction-band bottom 0.16 eV above r²SCAN+rVV10's, whose gap is 0.70 eV with the supercell's settings. These values leave out spin–orbit coupling, which narrows the ground state's gap by 0.10 eV. Unless it is said below, a deep level stays put while those edges move, so its depth changes by that edge's shift.", "The level (0/−2) takes more than one electron at once, but there the charge −1 lies 0.05 eV higher, so near that a negative U isn't shown.", "At a charge of 0, its 3 nearest In (at first 2.85 Å away) move by up to 0.2 Å outwards and 0.5 Å inwards. At a charge of −2, one In atom nearby moves 1.1 Å towards the site, and then has 3 In at 2.86 to 2.95 Å and 2 Te at 3.08 to 3.23 Å, while one other In atom moves 0.7 Å towards the site.", "At a charge of −2 the defect can capture a hole from the valence-band top, which frees 0.52 eV. The atoms then move, by 6.3 amu^½ Å in mass-weighted distance, and give 0.21 eV to phonons, so the emission peaks at 0.31 eV. Of that relaxation, 0.03 eV is the correction for the cell's size, mostly for the ions' polarisation beyond it. The motion and its forces are only those within the cell. By the forces that set off that motion, the phonons' mean energy is 13 meV, and so the Huang–Rhys factor is 16. That makes the band 0.12 eV wide at half its height in the cold, and 0.25 eV at 300 K. The two states' parabolas cross 0.11 eV up, which is the classical barrier to capture without light. Any error in HSE06's gap passes into these energies. This capture is at the level (−1/−2), 0.52 eV above the valence-band top and 0.50 eV below the conduction-band bottom. That isn't among the levels above, since the state at a charge of −1 misses being stable by 0.05 eV where it comes nearest. In that state, with one unpaired electron and 53% of the atoms' spin on four In, its 3 nearest In (at first 2.85 Å away) move by 0.3 to 0.7 Å inwards. Stiff modes rule the phonons' mean energy, so the Huang–Rhys factor is a lower bound. In our tests in GaN, this method's emission peaks were 0.15 to 0.9 eV too low.", "The size correction reaches 2.8 eV, so the energy at a charge of −3 and −4 is less sure. Only the nearest neighbours are listed, so longer bonds may be left out."]}, "run_times": {"this_property": ["Our DFT code, r²SCAN single point, 2 runs (4 atoms): 6 s (81 k-points) and 9 s (338 k-points) on 4 vCPUs (AMD EPYC).", "Our DFT code, r²SCAN single point with band energies, 2 runs (4 atoms, 196 k-points): 8 s (bands at 9 k-points) and 13 s (bands at 88 k-points) on 4 vCPUs (AMD EPYC).", "Our DFT code, HSE06 single point with band energies (4 atoms, 100 k-points, bands at 2 k-points): 32 s on 16 vCPUs (AMD EPYC).", "Our DFT code, r²SCAN single point with band energies (4 atoms, 196 k-points, bands at 4 k-points): 9 s on 4 vCPUs (Intel Xeon).", "Our DFT code, r²SCAN DFPT Γ-point phonons, permittivity and Born charges with their ground state (4 atoms, 338 k-points, further k-points of its own for the field's response): 52 s on 16 vCPUs (AMD EPYC).", "pydefect, finite-size charge corrections, 23 runs: 2 to 3 s each on 4 vCPUs, summing to 49 s.", "Its runs, timed or not, include those on the perfect crystal, and any on an element, but not those behind its hull of competing phases."]}}